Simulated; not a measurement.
{"formula": "C9H13FN6O3", "space_group": "P-1", "property": "band gap under pressure", "method": {"name": "r²SCAN+rVV10, from cells of slightly less and more volume with the shape and atoms relaxed, at 0 K", "program": "dft", "known_error": "In our tests of r²SCAN on nine mostly stiff crystals without moments, the gap's dE/d ln V was on average 1.0 eV from the measured one and its dE/dP 7 meV per GPa, though a soft crystal's error per GPa can be many times that."}, "notes": ["Its molecules, chains or layers are only weakly bound to one another, so the modulus, and any slope per GPa, is rough.", "The remaining notes are on the crystal's structure and ground state.", "In a crystal of molecules, the gap in r²SCAN+rVV10 was typically 35 to 45% narrower than by G₀W₀ in our tests."], "caution": "Some of these results are doubtful; see the notes after them.", "structure": {"cell": {"a": 5.032, "b": 9.042, "c": 12.291, "alpha": 95.82, "beta": 94.97, "gamma": 94.61}, "sites": [["C", "2i", 0.0657, 0.0434, 0.2763], ["C", "2i", 0.0671, 0.4011, 0.6124], ["C", "2i", 0.1553, 0.6947, 0.368], ["C", "2i", 0.1531, 0.5437, 0.1946], ["C", "2i", 0.1593, 0.5198, 0.6891], ["C", "2i", 0.1773, 0.0142, 0.1814], ["C", "2i", 0.1727, 0.0412, 0.704], ["C", "2i", 0.1795, 0.1751, 0.8766], ["C", "2i", 0.3852, 0.6271, 0.6686], ["H", "2i", 0.1359, 0.8752, 0.0327], ["H", "2i", 0.1581, 0.3797, 0.5365], ["H", "2i", 0.2096, 0.4324, 0.0472], ["H", "2i", 0.2016, 0.7213, 0.8751], ["H", "2i", 0.2066, 0.9333, 0.5515], ["H", "2i", 0.3086, 0.7304, 0.6455], ["H", "2i", 0.3615, 0.0724, 0.162], ["H", "2i", 0.42, 0.7289, 0.25], ["H", "2i", 0.429, 0.5936, 0.088], ["H", "2i", 0.4492, 0.7731, 0.9596], ["H", "2i", 0.449, 0.0829, 0.5976], ["H", "2i", 0.4947, 0.5826, 0.6018], ["H", "2i", 0.4776, 0.3434, 0.2574], ["O", "2i", 0.2641, 0.8042, 0.4308], ["O", "2i", 0.2862, 0.2738, 0.9508], ["O", "2i", 0.2979, 0.8106, 0.9186], ["N", "2i", 0.0531, 0.9049, 0.1055], ["N", "2i", 0.0516, 0.5492, 0.7857], ["N", "2i", 0.2565, 0.6609, 0.2682], ["N", "2i", 0.2661, 0.5251, 0.1007], ["N", "2i", 0.2812, 0.017, 0.6106], ["N", "2i", 0.2883, 0.1481, 0.7814], ["F", "2i", 0.1757, 0.1488, 0.3561]], "relaxed_in": "r²SCAN+rVV10", "starting_structure": "a measured one from the Crystallography Open Database"}, "values": {"gap_slope_with_pressure_meV_per_GPa": -20.5, "gap_slope_with_log_volume_eV": 0.31, "least_direct_gap_slope_with_log_volume_eV": 0.48, "hydrostatic_bulk_modulus_GPa": 15.3}, "ground_state": {"method": "r²SCAN+rVV10", "program": "dft", "energy_above_hull_meV_per_atom": 142, "band_gap_eV": 3.24, "magnetic_order": "none"}, "notes_on_the_results": {"notes": ["With 2% less and more volume (steps of 0.02 in ln V), and the shape and atoms relaxed, the pressure changes by +0.33 and −0.28 GPa, which is a bulk modulus of 15.3 GPa. Each 1% of volume changes a by 0.34%, b by 0.52% and c by 0.20%, and the angles too.", "The r²SCAN+rVV10 gap changes by −6 meV when squeezed and by +7 meV when stretched, so dE/d ln V is 0.31 eV and dE/dP is −20.5 meV per GPa.", "The least direct gap changes by −10 meV when squeezed and by +10 meV when stretched, so its dE/d ln V is 0.48 eV and its dE/dP is −31.5 meV per GPa.", "A slope of under 1 eV in the volume is within the method's error, so even its sign is unsure.", "The remaining notes are on the crystal's structure and ground state.", "Its volume ends 6% smaller than in the measured structure from which it began. The calculation leaves out thermal and zero-point expansion."]}, "run_times": {"this_property": ["r²SCAN+rVV10 relaxation in a fixed cell, 11 runs (64 atoms, 84 k-points): from 41 s (6 steps) to 3.1 min (10 steps) on 16 vCPUs, summing to 22 min.", "r²SCAN+rVV10 single point with band energies, 3 runs (64 atoms, 20 k-points, bands at 46 k-points): 18 to 43 s each on 16 vCPUs (Intel Xeon), summing to 90 s.", "Together these used 6.3 vCPU-hours."]}}